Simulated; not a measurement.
{"formula": "MgTi2Pd4Zn", "space_group": "R-3m", "property": "orbital make-up of the electronic states", "method": {"name": "r²SCAN, with Löwdin's projections of the states", "program": "our DFT code", "known_error": "In our tests on 61 crystals, our DFT code and VASP agreed within 0.05 eV on a centre and 1 point on a share nine times in ten, but another choice of orbitals often changes a share by 10 to 60% of itself, and typically moves a centre by 0.1 eV, or by 0.3 for an early metal's d and 0.7 for a metal's p."}, "notes": ["Our DFT code projects the states on free atoms' orbitals, made orthogonal by Löwdin's method, and our own script averages over energy, so counts and shares are approximate.", "A shell's centre is the mean energy of the middle 80% of its filled states, over all its element's atoms, and its marks are the means around their 10% and 90% points. Its count includes its share of the bonds, so a formally empty shell has one too.", "In our tests against measurement (in arXiv:1505.05245 and arXiv:2007.11150), r²SCAN put the d states of Zn and Cd 1.6 to 3.2 eV too high.", "Energies are from the Fermi level, and states are counted down to −12 eV, or −17 for Ti 3d and Zn 3d. A shell may have gaps between its marks, so its centre is a mean and needn't be a level. Weight in a distant band can pull a mark far out, and the centre too.", "Densities of states are of both spins, and are converged to about 5%, except beside narrow peaks and in dips. Those at the Fermi level are averaged over about 0.1 eV, so beside a steep edge they take in its tail.", "The rest of the states lies in shells that aren't named, such as most elements' outer s, or in no orbital, as between the atoms. Most metals' empty p shells aren't projected on, so their neighbours' counts and shares take in part of that weight."], "values": {"filled_shells": {"Ti 3d": {"electrons_per_atom": 2.8, "centre_eV": -2.28, "lower_mark_eV": -4.9, "upper_mark_eV": -0.2}, "Pd 4d": {"electrons_per_atom": 9.3, "centre_eV": -3.73, "lower_mark_eV": -5.0, "upper_mark_eV": -2.4}, "Zn 3d": {"electrons_per_atom": 10.0, "centre_eV": -7.34, "lower_mark_eV": -7.4, "upper_mark_eV": -6.7}}, "states_at_the_fermi_level_per_eV_per_atom": 0.7, "mean_states_per_eV_per_atom_in_ranges_from_the_fermi_level": {"−1.5 to 0 eV": 0.48, "−0.3 to 0 eV": 0.7, "0 to 0.3 eV": 0.78, "0 to 1.5 eV": 1.08}, "shares_at_the_fermi_level_percent": {"Ti 3d": 55, "Pd 4d": 21, "the rest": 24}, "states_at_the_fermi_level_per_eV_per_atom_of_its_element": {"Ti 3d": 1.54, "Pd 4d": 0.3, "Zn 3d": 0.007}}, "structure": {"cell": {"a": 4.408, "c": 21.626}, "sites": [["Mg", "3a", 0, 0, 0], ["Ti", "6c", 0, 0, 0.2479], ["Pd", "6c", 0, 0, 0.1253], ["Pd", "6c", 0, 0, 0.3761], ["Zn", "3b", 0, 0, 0.5]], "relaxed_in": "r²SCAN", "starting_structure": "a calculated one from the Alexandria database"}, "ground_state": {"method": "r²SCAN", "program": "our DFT code", "energy_above_hull_meV_per_atom": 43, "magnetic_order": "none"}, "notes_on_the_results": {"notes": ["Within 1.5 eV of the Fermi level the density of states, per eV and atom and averaged over about 0.1 eV, is highest (2.50) at +1.20 eV. It stays above half of that from +1.02 to +1.38 eV. Within 1.5 eV of the Fermi level it is lowest (0.22) at −0.90 eV."]}, "run_times": {"this_property": ["Our DFT code, r²SCAN single point with density of states (8 atoms, 10×10×10 k-mesh, 18×18×18 k-mesh for the density of states): 28 s on 16 vCPUs (AMD EPYC)."]}}